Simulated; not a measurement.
{"formula": "K3PuF6", "space_group": "P2_1/c", "property": "magnetic ground state among collinear orders", "method": {"name": "r²SCAN+U (U = 1 eV on Pu)", "program": "dft", "known_error": "Our tests don't give its error for the magnetic order of a compound of Np or Pu, and it can choose the wrong order, or give one to a crystal that really has none."}, "notes": ["The moments are spins alone, and a site's is that within a sphere whose radius is about 0.4 of its atom's shortest bond.", "The values with spin–orbit coupling rest on a further run, with no atom moved and the spins started along c. All the others leave it out. A small change in an actinide's spin doesn't show that the coupling matters little.", "The moments on plutonium are the spins alone, without the orbital moment, which opposes the spin and is usually as large or larger. The real moments on plutonium, and their order, may be quite different, or they may vanish. With five 5f electrons plutonium's real moment is about 1 μB at most, and with six it is zero, so a larger spin here doesn't mean a larger real moment.", "This is the lowest state found from eight collinear starts.", "With spin–orbit coupling a gap in r²SCAN+U is usually too narrow, so it needn't be nearer the real one than the gap without."], "caution": "Some of these results are doubtful; see the notes after them.", "values": {"magnetic_order": "ferromagnetic", "kind_of_order_is_decided_in_this_method": false, "net_moment_μB_per_formula_unit": 5.0, "magnetisation_T": 0.3, "site_moments_μB": {"Pu": 4.37}, "with_spin_orbit": {"sizes_of_spin_moments_μB": {"Pu": 4.22}, "net_spin_moment_μB_per_formula_unit": 4.86}, "without_it_on_the_same_k_points": {"sizes_of_spin_moments_μB": {"Pu": 4.37}, "net_spin_moment_μB_per_formula_unit": 5.0}}, "structure": {"cell": {"a": 6.449, "b": 6.662, "c": 10.858, "beta": 123.48}, "sites": [["K", "2a", 0, 0, 0], ["K", "4e", 0.2135, 0.0541, 0.7334], ["Pu", "2d", 0.5, 0, 0.5], ["F", "4e", 0.162, 0.1746, 0.4551], ["F", "4e", 0.2285, 0.7279, 0.4106], ["F", "4e", 0.4017, 0.0786, 0.2695]], "relaxed_in": "r²SCAN+U (U = 1 eV on Pu)", "starting_structure": "a calculated one from the Alexandria database"}, "ground_state": {"method": "r²SCAN+U", "program": "dft", "energy_above_hull_meV_per_atom": 39}, "notes_on_the_results": {"notes": ["The lowest orders that were compared lie within 1 meV per magnetic atom of each other, so in this method the crystal would order only below about 10 K, if at all, unless other pairs of spins couple more strongly.", "The magnetic order is undecided, since the lowest states are too close to rank with confidence. One of them has opposed spins and no net moment, and the values are for another.", "The electrons with a U may settle in several states, and this is the lowest that a search found in this cell."]}}